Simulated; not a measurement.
{"formula": "PtAu14Zn", "space_group": "Amm2", "property": "relaxed structure and formation energy", "method": {"name": "r²SCAN", "program": "dft", "known_error": "On alloys and other crystals with few anions or none in our tests, it missed measured formation enthalpies by 0.05 eV per atom and volumes by 1.5% on average. Its competing phases and elements may have used any of our builds. Put on one zero, their energies agreed within 0.13 meV per atom in nine of ten, but about one magnetic run in fifty ended in another state."}, "notes": ["A learned potential took the relaxation's first steps, and DFT finished it. No distortion of lower symmetry was looked for, except any that an order of spins or orbitals brings, so the crystal may be unstable against one.", "The values with spin–orbit coupling rest on a further run, with no atom moved. All the others leave it out.", "The hull is built from a list of measured and predicted phases of these elements, in the same method. Most of those were relaxed by a learned potential and then loosely by DFT, which in a few left the potential's cell as it was.", "In our tests the cohesive energies of 22 transition metals missed by 0.4 eV per atom on average, and a compound carries its elements' errors in proportion.", "The states at the Fermi level are averaged over about 0.1 eV.", "A label such as Au1 counts that element's sites, in the structure's order.", "The formation energy is relative to fcc Pt, fcc Au and hcp Zn.", "Our list of phases has no other structure of this formula, so none was compared."], "structure": {"cell": {"a": 9.61, "b": 5.749, "c": 9.953}, "sites": [["Pt", "2a", 0, 0, 0], ["Au", "2b", 0.5, 0, 0.1658], ["Au", "2b", 0.5, 0, 0.6653], ["Au", "4c", 0.247, 0, 0.3332], ["Au", "4c", 0.25, 0, 0.8325], ["Au", "4d", 0, 0.2494, 0.2526], ["Au", "4e", 0.5, 0.2489, 0.417], ["Au", "8f", 0.2418, 0.2482, 0.5809], ["Zn", "2a", 0, 0, 0.4998]], "relaxed_in": "r²SCAN", "before_relaxation": {"source": "a calculated one from the Alexandria database", "space_group": "Amm2", "cell": {"a": 9.605, "b": 5.978, "c": 9.88}, "sites": [["Pt", "2a", 0, 0, 0], ["Au", "2b", 0.5, 0, 0.1503], ["Au", "2b", 0.5, 0, 0.6506], ["Au", "4c", 0.2475, 0, 0.325], ["Au", "4c", 0.2495, 0, 0.8251], ["Au", "4d", 0, 0.2493, 0.2523], ["Au", "4e", 0.5, 0.2485, 0.4018], ["Au", "8f", 0.2419, 0.2476, 0.5733], ["Zn", "2a", 0, 0, 0.4996]]}}, "values": {"formation_energy_eV_per_atom": -0.037, "energy_above_hull_meV_per_atom": 42, "cohesive_energy_eV_per_atom": 3.48, "band_gap_eV": 0.0, "states_at_fermi_level_per_eV_per_atom": 0.21, "unenhanced_sommerfeld_coefficient_mJ_per_K2_per_mol_of_atoms": 0.49, "density_g_per_cm3": 18.23, "volume_Å3_per_atom": 17.18, "magnetic_order": "none", "formation_energy_with_spin_orbit_eV_per_atom": -0.038, "band_gap_with_spin_orbit_eV": 0.0, "states_at_fermi_level_with_spin_orbit_per_eV_per_atom": 0.22, "dimensions_of_bonding": 3, "is_polar": true, "nearest_neighbours_Å": {"Au–Zn": 2.84, "Au–Au": 2.85, "Pt–Au": 2.85}, "neighbours": {"Pt": "10 Au (6 at 2.85, 2 at 2.89 and 2 at 2.92 Å) and 2 Zn at 2.87 Å [anticuboctahedron]", "Au1, Au2 and Au6": "12 Au at 2.86 to 2.99 Å [anticuboctahedron]", "Au3": "11 Au at 2.85 to 2.95 Å and 1 Zn at 2.90 Å [cuboctahedron]", "Au4": "11 Au at 2.87 to 2.93 Å and 1 Pt at 2.92 Å [cuboctahedron]", "Au5": "2 Zn at 2.85 and 2.90 Å, 2 Pt at 2.85 and 2.89 Å and 8 Au at 2.87 to 2.91 Å [anticuboctahedron]", "Au7": "1 Zn at 2.84 Å, 10 Au at 2.85 to 2.99 Å and 1 Pt at 2.85 Å [cuboctahedron]", "Zn": "10 Au (4 at 2.84, 2 at 2.85 and 4 at 2.90 Å) and 2 Pt at 2.87 Å [anticuboctahedron]"}, "lowest_mixture_of_other_formulas": [{"formula": "Au", "share_of_atoms": 0.875}, {"formula": "PtZn", "space_group": "P4/mmm", "share_of_atoms": 0.125, "formation_energy_eV_per_atom": -0.632, "structure_is_from": "the Materials Project"}], "energy_above_that_mixture_meV_per_atom": 42}, "notes_on_the_results": {"notes": ["No lower state came from starting with parallel spins."]}, "run_times": {"relaxation_and_ground_state": ["The learned potential PET-MAD, first guess at the structure, which DFT may not use (16 atoms): 19 s on 4 vCPUs (Intel Xeon).", "r²SCAN single point, 2 runs (16 atoms): 38 s (120 k-points, light settings) and 42 s (32 k-points, spin-polarised) on 4 vCPUs (Intel Xeon).", "r²SCAN single point, 3 runs (16 atoms): from 10 s (120 k-points, spin-polarised, light settings) to 42 s (864 k-points) on 16 vCPUs, summing to 90 s.", "r²SCAN relaxation, 2 runs (16 atoms): 43 s (128 k-points, 7 steps) and 47 s (864 k-points, 6 steps) on 16 vCPUs (AMD EPYC).", "r²SCAN single point with band energies (16 atoms, 180 k-points, bands at 154 k-points): 57 s on 16 vCPUs (Intel Xeon).", "r²SCAN single point with density of states (16 atoms, 75 k-points, 600-point k-mesh for the density of states): 36 s on 16 vCPUs (Intel Xeon).", "r²SCAN+SOC single point with density of states (16 atoms, 75 k-points, 600-point k-mesh for the density of states): 2.0 min on 16 vCPUs (Intel Xeon).", "Together these used 1.9 vCPU-hours."]}}